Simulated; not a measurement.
{"formula": "MgAl2O4", "space_group": "Fd-3m", "property": "relaxed structure and ground state", "method": {"name": "revPBE+D3", "program": "dft", "in_general": "The crystal is relaxed with density functional theory in a plane-wave PAW code, using revPBE+D3, with spin. That is revPBE, a GGA functional, with the D3(BJ) correction for dispersion forces. DFT starts from a learned potential's guess (PET-MAD or PET-OMat) where that lies near the starting structure, and from the starting structure too where the guess goes far. A few collinear magnetic orders are tried wherever a moment survives, and the relaxation keeps the starting symmetry unless such an order lowers it. All this is at 0 K, for perfectly ordered crystals, without zero-point energy, spin–orbit coupling or a Hubbard U."}, "structure": {"origin_choice": 2, "cell": {"a": 8.105}, "sites": [["Mg", "8a", 0.125, 0.125, 0.125], ["Al", "16d", 0.5, 0.5, 0.5], ["O", "32e", 0.2632, 0.2632, 0.2632]], "relaxed_in": "revPBE+D3", "starting_structure": "a measured one from the Crystallography Open Database", "before_relaxation": {"space_group": "Fd-3m", "origin_choice": 2, "cell": {"a": 8.09}, "sites": [["Mg", "8a", 0.125, 0.125, 0.125], ["Al", "16d", 0.5, 0.5, 0.5], ["O", "32e", 0.2633, 0.2633, 0.2633]]}}, "values": {"volume_Å3_per_atom": 9.51, "density_g_per_cm3": 3.55, "formation_energy_eV_per_atom": -2.96, "band_gap_eV": 5.45, "least_direct_gap_eV": 5.46, "magnetic_order": "none"}, "measured": ["Measured at an unlisted temperature: a = 8.090 Å (Finger et al., Physics and Chemistry of Minerals, 1986; COD 9005807). The relaxed volume is 0.6% larger. In the measured cell, the relaxed fractional coordinates put every atom within 0.01 Å of its measured place."], "notes_on_the_results": {"notes": ["Relaxed MgAl₂O₄: space group Fd-3m, 14 atoms in the primitive cell, 9.51 Å³ per atom, 3.55 g/cm³", "Neighbours: Mg has 4 O at 1.94 Å [MgO₄ tetrahedron]. Al has 6 O at 1.93 Å [AlO₆ octahedron, angles 83 to 97°]. O has 3 Al at 1.93 Å and 1 Mg at 1.94 Å. The shortest Al–Al distance is 2.87 Å, Mg–Al 3.36 Å and Mg–Mg 3.51 Å.", "Formation energy: −2.960 eV per atom, from hcp Mg (space group P6_3/mmc), fcc Al (space group Fm-3m) and O₂ molecules.", "Magnetism: no moments survive from a start with parallel spins.", "Band gap (revPBE+D3): 5.45 eV, indirect, from a point near k = (0.24, 0.24, 0.05) to Γ. At their nearest, the two edges' k-points lie 0.26 Å⁻¹ apart. The least direct gap is 5.46 eV, at Γ. Here k is in the reciprocal axes of the conventional cell."]}, "run_times": {"this_calculation": ["revPBE+D3 single point, 2 runs (14 atoms): 4 s (4×4×4 k-mesh, spin-polarised) and 7 s (7×7×7 k-mesh) on 4 vCPUs (Intel Xeon).", "revPBE+D3 relaxation (14 atoms, 4×4×4 k-mesh, 6 steps): 5 s on 4 vCPUs (Intel Xeon).", "revPBE+D3 single point with band energies, 2 runs (14 atoms, 4×4×4 k-mesh): 2 s (bands at 33 k-points) and 6 s (bands at 9 k-points) on 4 vCPUs (Intel Xeon).", "s-dftd3, D3 dispersion energies at several volumes (14 atoms): 1 s on 4 vCPUs (AMD EPYC).", "Together these used 1.7 vCPU-minutes."]}}